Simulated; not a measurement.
{"formula": "GeSb2Te4", "space_group": "R3m", "property": "point defect", "of": {"defect": "Sb vacancy", "site": ["Sb", "3a", 0, 0, 0.2422]}, "method": {"name": "r²SCAN+rVV10 supercell at one k-point, searched from several starting structures in PBEsol, corrected for its size, and set against HSE06's band edges", "program": "VASP 6.6.1, with our DFT code for the band edges and the permittivity, and pydefect 0.10.1 for the correction", "known_error": "This sort of defect wasn't checked systematically, but donors' levels deeper than 0.1 eV were 0.4 eV from measured ones on average, and anion vacancies' 0.6 eV; formation energies were 0.5 eV off for Schottky and Frenkel pairs, nearly all in halides, and a like calculation of neutral oxygen vacancies was 0.8 eV off."}, "notes": ["Charges from +1 to −3 were calculated, in a supercell of 49 atoms whose images lie 11.2 Å apart. There, at one mean-value k-point, away from Γ, VASP relaxed 28 defect structures with PBEsol, and then, with r²SCAN+rVV10, the best at each charge that the defect held. A relaxation stops, often at its first step in the second functional, once it is predicted to gain under 4 meV more in the first or 8 meV in the second, and that gain is counted. One that runs out of steps may have up to 50 meV left. The size correction (after Kumagai and Oba) uses a static permittivity of 23 to 141 by axis, from our DFT code's perturbation theory with r²SCAN. That functional gives this crystal a direct gap of only 0.33 eV, so the permittivity is a rough one, from a coarse k-mesh that avoids the points of high symmetry. Of two sites it is on the one that is lowest at a charge of −3, by 0.31 eV in PBEsol. Its other charges were started only there, and on another site its levels may differ.", "At a charge of −1 or above, the vacancy's holes can bond the anions around it in many ways. So further starting structures brought those anions together, or moved one towards the empty site. The most promising new structures, if any, were also relaxed in r²SCAN+rVV10, and count where it finds them clearly lower. A still lower one isn't ruled out.", "The remaining notes are on the crystal's structure and ground state.", "Without spin–orbit coupling, a narrow gap in r²SCAN+rVV10 of a compound of Sb, Te, Hg or Tl can be too wide as well as too narrow.", "With spin–orbit coupling a gap in r²SCAN+rVV10 is usually too narrow, so it needn't be nearer the real one than the gap without."], "caution": "Some of these results are doubtful; see the notes after them.", "structure": {"cell": {"a": 4.223, "c": 42.779}, "sites": [["Ge", "3a", 0, 0, 0], ["Sb", "3a", 0, 0, 0.2422], ["Sb", "3a", 0, 0, 0.4816], ["Te", "3a", 0, 0, 0.1081], ["Te", "3a", 0, 0, 0.3663], ["Te", "3a", 0, 0, 0.6164], ["Te", "3a", 0, 0, 0.8624]], "relaxed_in": "r²SCAN+rVV10", "starting_structure": "a calculated one from the Materials Project"}, "values": {"host_band_gap_eV": 0.4, "stable_charges": [0, -1, -2, -3], "transition_levels": [{"charges": "0/-1", "above_valence_band_eV": 0.0, "below_conduction_band_eV": 0.4, "kind": "shallow acceptor"}, {"charges": "-1/-2", "above_valence_band_eV": 0.0, "below_conduction_band_eV": 0.4, "kind": "shallow acceptor"}, {"charges": "-2/-3", "above_valence_band_eV": 0.01, "below_conduction_band_eV": 0.39, "kind": "shallow acceptor"}], "formation_energy_with_fermi_level_at_valence_band_top_eV": {"0": -0.71, "-1": -0.71, "-2": -0.71, "-3": -0.7}, "formation_energy_with_fermi_level_in_mid_gap_eV": -1.3, "growth_for_these_energies": {"favours_the_defect": "most", "chemical_potentials_from_elements_at_0_K_eV": {"Sb": -0.11}, "in_equilibrium_with": ["the phases into which the crystal would decompose, in its place", "elemental Ge", "solid GeSbTe₃ (structure by analogy)", "solid GeSb₆Te₁₀ (structure by analogy)"]}}, "ground_state": {"method": "r²SCAN+rVV10", "program": "our DFT code", "energy_above_hull_meV_per_atom": 17, "magnetic_order": "none"}, "notes_on_the_results": {"notes": ["Its formation energy is below zero at every Fermi level, so either the crystal takes up this defect in bulk, or a competing phase that would limit it isn't listed.", "Aligned by the mean electrostatic potential, HSE06's valence-band top lies 0.06 eV below r²SCAN+rVV10's, and its conduction-band bottom 0.08 eV above r²SCAN+rVV10's, whose gap is 0.26 eV with the supercell's settings. Spin–orbit coupling is left out, and may narrow that gap by up to a few tenths of an eV. Unless it is said below, a deep level stays put while those edges move, so its depth changes by that edge's shift.", "The level (0/−1) is shallow: no deeper state of its hole was found by a search that began in PBEsol, and a hydrogen-like model with a calculated band mass of 0.25 free-electron masses binds it by under 0.01 eV. The level (−1/−2) is shallow: no deeper state of its hole was found by a search that began in PBEsol, and a hydrogen-like model with a calculated band mass of 0.25 free-electron masses binds it by under 0.01 eV. The level (−2/−3) is shallow: no deeper state of its hole was found by a search that began in PBEsol, and a hydrogen-like model with a calculated band mass of 0.25 free-electron masses binds it by under 0.01 eV.", "At a charge of −3, its 6 nearest Te (at first 3.00 to 3.15 Å away) move about 0.1 Å inwards.", "These energies put the crystal 17 meV per atom above its competing phases of other formulas, which is within the functional's error, so it is taken as level with them, which narrows the chemical potentials' range or fixes them.", "With the Fermi level at the valence-band top, the formation energy is 1.41 eV at a charge of +1. By these runs that charge is never stable, and in a larger cell the defect may not keep it.", "The remaining notes are on the crystal's structure and ground state.", "The crystal's relaxation moved far from the starting structure.", "Another structure of this formula, one from Alexandria in space group R-3m, lies 9 meV per atom below the crystal."]}, "run_times": {"this_property": ["Our DFT code, r²SCAN single point, 2 runs (7 atoms): 5 s (49 k-points) and 11 s (196 k-points) on 4 vCPUs (AMD EPYC).", "Our DFT code, r²SCAN single point with band energies, 7 runs (7 atoms): from 9 s (100 k-points, bands at 4 k-points) to 18 s (121 k-points, bands at 88 k-points) on 4 vCPUs (AMD EPYC), summing to 84 s.", "Our DFT code, HSE06 single point with band energies, 2 runs (7 atoms, 100 k-points): 30 min (bands at 3 k-points) and 34 min (bands at 5 k-points) on 16 vCPUs (AMD EPYC).", "Our DFT code, r²SCAN DFPT permittivity and Born charges with their ground state (7 atoms, 49 k-points): 7.0 min on 4 vCPUs (AMD EPYC).", "Our DFT code, r²SCAN DFPT Γ-point phonons with their ground state (7 atoms, 49 k-points): 7.3 min on 16 vCPUs (AMD EPYC).", "pydefect, finite-size charge corrections, 32 runs: 2 to 3 s each on 4 vCPUs, summing to 85 s.", "Its runs, timed or not, include those on the perfect crystal, and any on an element, but not those behind its hull of competing phases."]}}